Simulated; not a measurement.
{"conductor": "TiSi (FeB type)", "space_group": "Pnma (62)", "shape": "a free-standing (010) film", "atoms_in_the_bare_cut's_repeat": "Ti8Si8", "nominal_thickness_nm_at_r²SCAN's_lattice": 0.73, "series": ["The (010) films of TiSi (FeB type)", "Conductors' bare films of about 0.7 nm in thickness"], "about": "The ballistic conductance counts the channels that are open along the current, with the atoms at rest. It's the most that this perfect periodic structure could pass, with ideal contacts, and isn't a resistivity: a real line conducts far less once it's longer than a mean free path, and roughness can scatter its surface's states most.", "method": "Plane-wave PAW DFT in VASP, in r²SCAN, PBEsol and RPBE, at 450 eV, with the datasets Si and Ti_pv, about 15 Å of vacuum and no dipole correction. The structure is r²SCAN's, and in PBEsol and RPBE it's scaled evenly to that method's own bulk volume, without being relaxed again. The self-consistent run, which gives the work function, has a Gaussian smearing of 0.06 eV, and k-points that span 60 Å or more. In its fixed potential we took the bands and their slopes at 519 k-points in r²SCAN, on a mesh that is 3 times as fine near the Fermi level. Our own script then continued each level linearly across its cell of that mesh, found the chemical potential at 300 K, and averaged the number of open channels over the electrons' energies. The bulk's values are calculated likewise, along the same direction. The nominal thickness is that of a layer that holds the conductor's atoms at the bulk's mean volume for an atom. The excess energy is at 0 K, over as much of the bulk crystal as its atoms make. 1 fΩ m² is 10⁻¹⁵ Ω m², and one quantum is 77.5 µS.", "structure_found_by": "It's a flat cut through the crystal. It keeps r²SCAN's bulk lattice along its plane, in the shortest repeat. PBEsol relaxed all its atoms, both as cut and from a shaken start with no symmetry. The shaken one ended no lower, to within 6 meV, so r²SCAN then relaxed the other. Longer repeats and other packings weren't searched, so it needn't be the lowest form, and a real film might reconstruct or break up. r²SCAN's relaxation has 0.1 eV of smearing, and k-points that span 40 Å or more. With those it also tried a start with parallel moments and one with mixed signs. No moment of 0.1 μB stayed that lowers the cell by 3 meV, so the final runs start with no spin.", "tests": "Our sums gave free electrons' exact conductance within 1% in one, two and three dimensions, but they can miscount at a node or a small gap, usually upwards, unless the mesh there is very fine. Several metals' bulk conductances are within about 1% of those that a second code, our DFT code, gave by another method, and CoSi's and CuAl2's within 3%. A finer mesh moved most tested bulks' by at most about 1%. In seven films, of Cu, Ru, Mo, NiAl, MoP, CoSi and NbAs, a cutoff of 600 eV, 5 Å more vacuum, denser k-points or a finer mesh for the bands moved r²SCAN's conductance by at most 1.1%, its excess energy by 0.4% and its work function by 0.03 eV (0.7%). ", "lab_check": "The conductance hasn't been checked against measurements. The work functions missed our check, on 24 clean faces of ten elements, in films of 1.5 nm or more, against Derry, Kern and Worth's recommended values (as arXiv:1902.07811 quotes them). On average r²SCAN's were 0.28 eV (5.9%) off, PBEsol's 0.20 eV (4.2%) and RPBE's 0.41 eV (8.7%), mostly too low, where our mark was 5%. Their changes between faces were 38 to 43% off, against a mark of 35%, though about 89% had the right sign.", "doubts": ["Some of these results are doubtful; see the notes after them."], "results": {"r²SCAN": {"ballistic_conductance_along": {"[001]": {"in_quanta_of_2e2_over_h_per_nm_of_width": 2.36, "per_area_of_the_cross_section_per_fOhm_m2": 0.251, "the_bulk's_per_fOhm_m2": 0.232, "over_the_bulk's": 1.08, "quanta_with_the_chemical_potential_shifted_by_eV": {"-0.2": 3.65, "-0.1": 3.51, "+0.1": 3.54, "+0.2": 4.43}, "conductivity_over_the_bulk's_if_all_states_had_one_lifetime": 0.614}, "[100]": {"in_quanta_of_2e2_over_h_per_nm_of_width": 2.18, "per_area_of_the_cross_section_per_fOhm_m2": 0.232, "the_bulk's_per_fOhm_m2": 0.239, "over_the_bulk's": 0.973, "quanta_with_the_chemical_potential_shifted_by_eV": {"-0.2": 3.84, "-0.1": 3.06, "+0.1": 2.94, "+0.2": 3.28}, "conductivity_over_the_bulk's_if_all_states_had_one_lifetime": 0.577}}, "density_of_states_at_the_chemical_potential_per_eV_and_atom_of_the_conductor": 0.438, "the_bulk's_density_of_states": 0.239, "work_function_eV": 3.96, "excess_energy_eV_per_atom": 0.508, "excess_energy_per_nominal_surface_J_m2": 2.01}, "PBEsol": {"lengths_scaled_by": 0.9945, "ballistic_conductance_along": {"[001]": {"in_quanta_of_2e2_over_h_per_nm_of_width": 2.57, "per_area_of_the_cross_section_per_fOhm_m2": 0.276, "the_bulk's_per_fOhm_m2": 0.245, "over_the_bulk's": 1.12, "quanta_with_the_chemical_potential_shifted_by_eV": {"-0.2": 3.47, "-0.1": 3.61, "+0.1": 3.82, "+0.2": 4.21}, "conductivity_over_the_bulk's_if_all_states_had_one_lifetime": 0.613}, "[100]": {"in_quanta_of_2e2_over_h_per_nm_of_width": 2.19, "per_area_of_the_cross_section_per_fOhm_m2": 0.235, "the_bulk's_per_fOhm_m2": 0.254, "over_the_bulk's": 0.928, "quanta_with_the_chemical_potential_shifted_by_eV": {"-0.2": 3.74, "-0.1": 3.2, "+0.1": 2.98, "+0.2": 3.07}, "conductivity_over_the_bulk's_if_all_states_had_one_lifetime": 0.524}}, "density_of_states_at_the_chemical_potential_per_eV_and_atom_of_the_conductor": 0.515, "the_bulk's_density_of_states": 0.261, "work_function_eV": 4.02, "excess_energy_eV_per_atom": 0.547, "excess_energy_per_nominal_surface_J_m2": 2.18}, "RPBE": {"lengths_scaled_by": 1.0103, "ballistic_conductance_along": {"[001]": {"in_quanta_of_2e2_over_h_per_nm_of_width": 2.44, "per_area_of_the_cross_section_per_fOhm_m2": 0.258, "the_bulk's_per_fOhm_m2": 0.235, "over_the_bulk's": 1.1, "quanta_with_the_chemical_potential_shifted_by_eV": {"-0.2": 3.34, "-0.1": 3.66, "+0.1": 3.81, "+0.2": 3.93}, "conductivity_over_the_bulk's_if_all_states_had_one_lifetime": 0.605}, "[100]": {"in_quanta_of_2e2_over_h_per_nm_of_width": 2.17, "per_area_of_the_cross_section_per_fOhm_m2": 0.229, "the_bulk's_per_fOhm_m2": 0.243, "over_the_bulk's": 0.941, "quanta_with_the_chemical_potential_shifted_by_eV": {"-0.2": 3.73, "-0.1": 3.28, "+0.1": 2.94, "+0.2": 3.04}, "conductivity_over_the_bulk's_if_all_states_had_one_lifetime": 0.538}}, "density_of_states_at_the_chemical_potential_per_eV_and_atom_of_the_conductor": 0.527, "the_bulk's_density_of_states": 0.273, "work_function_eV": 3.82, "excess_energy_eV_per_atom": 0.448, "excess_energy_per_nominal_surface_J_m2": 1.73}}, "agreement_on_the_conductance_per_area": {"[001]": {"range_across_methods_as_percent_of_their_mean": 9, "it_is": "above the bulk's in every method"}, "[100]": {"range_across_methods_as_percent_of_their_mean": 3, "it_is": "within 3% of the bulk's in at least one method"}}, "inside_the_film": {"about": "In r²SCAN. The shares of the conductance along [001] weigh each state by its projections on the atoms' spheres, which favour d orbitals.", "layers": 4, "spacings_of_the_top_layers_in_the_bulk_and_here_A": [[1.817, 1.761], [1.817, 1.853], [1.817, 1.761]], "percent_of_the_conductance_by_layer_from_the_top": [["Ti2Si2", 34.6], ["Ti2Si2", 15.4], ["Ti2Si2", 15.4], ["Ti2Si2", 34.6]]}, "structure_in_r²SCAN": {"repeat_A": [[4.9922, 0.0, 0.0], [0.0, 6.5106, 0.0]], "currents'_directions": {"[001]": [1.0, 0.0, 0.0], "[100]": [0.0, 1.0, 0.0]}, "atoms_A": [["Si", 6.976, 6.276, 7.373], ["Si", 5.505, 9.531, 7.373], ["Ti", 4.457, 5.403, 7.652], ["Ti", 3.031, 8.658, 7.652], ["Si", 3.22, 6.801, 9.317], ["Si", 4.268, 10.056, 9.317], ["Ti", 5.627, 7.679, 9.23], ["Ti", 1.862, 4.424, 9.23], ["Si", 6.765, 6.221, 11.083], ["Si", 5.716, 9.476, 11.083], ["Ti", 4.358, 5.342, 11.17], ["Ti", 3.131, 8.597, 11.17], ["Si", 3.009, 6.746, 13.027], ["Si", 4.479, 10.001, 13.027], ["Ti", 5.527, 7.618, 12.748], ["Ti", 1.961, 4.363, 12.748]]}, "notes_on_the_results": {"doubts": ["In r²SCAN and RPBE the conductance changes by over half within 0.1 eV of the chemical potential, so a small error in the levels would move it much."]}, "run_times": ["r²SCAN relaxation of a bulk crystal, in VASP, 2 runs (8 atoms): 117 to 236 s each on 16 vCPUs (AMD EPYC).", "r²SCAN bands of a bulk crystal, in VASP (8 atoms): 3,842 s on 32 vCPUs (AMD EPYC).", "PBEsol relaxation of a bulk crystal, in VASP, 2 runs (8 atoms): 34 to 178 s each on 16 vCPUs (Intel Xeon).", "PBEsol bands of a bulk crystal, in VASP (8 atoms): 1,099 s on 32 vCPUs (AMD EPYC).", "RPBE relaxation of a bulk crystal, in VASP, 2 runs (8 atoms): 49 to 155 s each on 16 vCPUs (AMD EPYC, Intel Xeon).", "RPBE bands of a bulk crystal, in VASP (8 atoms): 1,544 s on 32 vCPUs (AMD EPYC).", "PBEsol relaxation of a film, in VASP, 2 runs (16 atoms): 660 to 787 s each on 16 vCPUs (AMD EPYC).", "r²SCAN relaxation of a film, in VASP (16 atoms): 816 s on 16 vCPUs (Intel Xeon).", "r²SCAN single point of a film, in VASP, 2 runs (16 atoms): 1,002 to 1,342 s each on 16 vCPUs (AMD EPYC).", "r²SCAN bands of a film, in VASP (16 atoms): 15,925 s on 16 vCPUs (Intel Xeon).", "r²SCAN single point of a bulk crystal, in VASP (8 atoms): 557 s on 16 vCPUs (AMD EPYC).", "PBEsol bands of a film, in VASP (16 atoms): 4,009 s on 16 vCPUs (AMD EPYC).", "PBEsol single point of a bulk crystal, in VASP (8 atoms): 187 s on 16 vCPUs (AMD EPYC).", "RPBE bands of a film, in VASP (16 atoms): 2,553 s on 16 vCPUs (AMD EPYC).", "RPBE single point of a bulk crystal, in VASP (8 atoms): 165 s on 16 vCPUs (AMD EPYC)."]}